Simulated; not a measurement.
{"formula": "CaSc2Te4", "space_group": "Imma", "property": "relaxed structure and formation energy", "method": {"name": "r²SCAN+rVV10", "program": "dft"}, "notes": ["A learned potential took the relaxation's first steps, and DFT finished it. No distortion of lower symmetry was looked for, except any that an order of spins or orbitals brings, so the crystal may be unstable against one.", "The values with spin–orbit coupling rest on a further run, with no atom moved. All the others leave it out.", "The hull is built from a list of measured and predicted phases of these elements, in the same method. Most of those were relaxed by a learned potential and then loosely by DFT, which in a few left the potential's cell as it was.", "In our tests the cohesive energies of 22 transition metals missed by 0.4 eV per atom on average, and a compound carries its elements' errors in proportion.", "A label such as Sc1 counts that element's sites, in the structure's order.", "The formation energy is relative to fcc Ca, hcp Sc (ferromagnetic in r²SCAN+rVV10, unlike the real metal; the moments lower that metal by about 40 meV per Sc atom) and trigonal Te.", "Its two gaps alone don't show whether spin–orbit coupling has inverted the bands.", "With spin–orbit coupling a gap in r²SCAN+rVV10 is usually too narrow, unless the bands are inverted, so it needn't be nearer the real one than the gap without."], "caution": "Some of these results are doubtful; see the notes after them.", "values": {"formation_energy_eV_per_atom": -1.553, "energy_above_hull_meV_per_atom": 27, "cohesive_energy_eV_per_atom": 4.5, "band_gap_eV": 0.46, "gap_is_direct": true, "least_direct_gap_eV": 0.46, "density_g_per_cm3": 4.91, "volume_Å3_per_atom": 30.95, "magnetic_order": "none", "formation_energy_with_spin_orbit_eV_per_atom": -1.544, "band_gap_with_spin_orbit_eV": 0.19, "least_direct_gap_with_spin_orbit_eV": 0.19, "dimensions_of_bonding": 3, "is_polar": false, "nearest_neighbours_Å": {"Sc–Te": 2.88, "Ca–Te": 3.06}, "neighbours": {"Ca": "6 Te (2 at 3.06 and 4 at 3.10 Å) [CaTe₆ octahedron]", "Sc1": "6 Te (2 at 2.88 and 4 at 2.94 Å) [ScTe₆ octahedron, angles 86 to 94°]", "Sc2": "6 Te (4 at 2.96 and 2 at 2.98 Å) [ScTe₆ octahedron, angles 87 to 93°]", "Te1": "3 Sc (1 at 2.88 and 2 at 2.96 Å) and 1 Ca at 3.06 Å", "Te2": "3 Sc (2 at 2.94 and 1 at 2.98 Å) and 2 Ca at 3.10 Å"}, "lowest_mixture_of_other_formulas": [{"formula": "Sc2Te3", "space_group": "Fddd", "share_of_atoms": 0.714, "formation_energy_eV_per_atom": -1.442, "structure_is_from": "the Materials Project"}, {"formula": "CaTe", "space_group": "Fm-3m", "share_of_atoms": 0.286, "formation_energy_eV_per_atom": -1.927, "structure_is_from": "the Materials Project"}], "energy_above_that_mixture_meV_per_atom": 27}, "structure": {"cell": {"a": 8.496, "b": 8.587, "c": 11.879}, "sites": [["Ca", "4a", 0, 0, 0], ["Sc", "4b", 0, 0, 0.5], ["Sc", "4c", 0.25, 0.25, 0.25], ["Te", "8h", 0, 0.0107, 0.2575], ["Te", "8i", 0.2361, 0.25, 0.5008]], "relaxed_in": "r²SCAN+rVV10", "before_relaxation": {"source": "a calculated one from the Alexandria database", "space_group": "Imma", "cell": {"a": 8.543, "b": 8.688, "c": 11.953}, "sites": [["Ca", "4a", 0, 0, 0], ["Sc", "4b", 0, 0, 0.5], ["Sc", "4c", 0.25, 0.25, 0.25], ["Te", "8h", 0, 0.013, 0.2579], ["Te", "8i", 0.2354, 0.25, 0.5006]]}}, "notes_on_the_results": {"notes": ["With a gap as narrow as this crystal's, r²SCAN+rVV10 can put the wrong valley lowest, as it does in Ge.", "Through its 6 Te, Ca shares edges with 2 Ca and 6 Sc, and corners with 6 Sc. Through its 6 Te, Sc1 shares edges with 2 Ca and 6 Sc, and corners with 6 Ca. Through its 6 Te, Sc2 shares edges with 4 Ca and 6 Sc.", "Another structure of this formula, one built by analogy in space group Pnma, lies 3 meV per atom below the crystal, which counts as a tie, and its volume is about 4% smaller.", "No moments survive from a start with parallel spins.", "The band gap is direct, at Γ.", "In r²SCAN+rVV10, a gap as narrow as this crystal's is often half the real one, or less."], "on_the_method": {"known_error": "On compounds with a large volume per atom in our tests, it missed measured formation enthalpies by 0.06 eV per atom and volumes by 1.7% on average. Its competing phases and elements may have used any of our builds. Put on one zero, their energies agreed within 0.13 meV per atom in nine of ten, but about one magnetic run in fifty ended in another state."}}, "run_times": {"relaxation_and_ground_state": ["The learned potential PET-MAD, first guess at the structure, which DFT may not use (14 atoms): 15 s on 4 vCPUs (AMD EPYC).", "r²SCAN+rVV10 single point, 2 runs (14 atoms, 3×3×3 k-mesh): 10 s and 24 s (spin-polarised) on 4 vCPUs (AMD EPYC).", "r²SCAN+rVV10 single point, 2 runs (14 atoms): 8 s (128 k-points) and 8 s (108 k-points) on 16 vCPUs (AMD EPYC).", "r²SCAN+rVV10 relaxation (14 atoms, 48 k-points, 5 steps): 15 s on 16 vCPUs (AMD EPYC).", "r²SCAN+rVV10 single point with band energies (14 atoms, 4×4×4 k-mesh, bands at 76 k-points): 19 s on 16 vCPUs (AMD EPYC).", "r²SCAN+rVV10 single point with band energies (14 atoms, 4×4×4 k-mesh, bands at 4 k-points): 18 s on 4 vCPUs (AMD EPYC).", "r²SCAN+rVV10+SOC single point with band energies, 2 runs (14 atoms, 3×3×3 k-mesh): 15 s (bands at 9 k-points) and 20 s (with a search for the band edges over many further k-points) on 16 vCPUs (AMD EPYC).", "Together these used 27 vCPU-minutes."]}}